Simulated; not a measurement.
{"formula": "RaNi2(AsO4)2", "space_group": "R-3", "property": "refractive index and optical absorption", "method": {"name": "r²SCAN+U by independent particles, moved to HSE06's gap, without excitons, local fields, phonons or spin–orbit coupling", "program": "dft", "known_error": "We have no test on magnets, and in our tests on 54 other crystals with direct gaps over 1.2 eV, it missed the refractive index measured below the gap by 3% on average."}, "notes": ["In a magnet one shift for all transitions is crude, and those within an ion's own shell, which colour many such crystals, are missing.", "The onsets share the error of HSE06's gap. In our tests on 44 magnetic insulators of 3d metals, HSE06 missed the measured gap, mostly an edge of absorption, by 0.7 eV on average, and was usually too wide.", "The remaining notes are on the crystal's structure and ground state.", "Nearly all the compounds of Ra from which the hull is built are copies of like elements' compounds, so a missing competing phase is likelier than usual.", "In our tests on oxides of divalent Mn or Ni, the gap in r²SCAN with a U was mostly too narrow, by up to 1.8 eV.", "r²SCAN+U can choose the wrong magnetic order, or give one to a crystal that really has none."], "caution": "Some of these results are doubtful; see the notes after them.", "structure": {"cell": {"a": 4.976, "c": 24.39}, "sites": [["Ra", "3a", 0, 0, 0], ["Ni", "6c", 0, 0, 0.1684], ["As", "6c", 0, 0, 0.4293], ["O", "6c", 0, 0, 0.361], ["O", "18f", -0.0023, 0.341, 0.7841]], "relaxed_in": "r²SCAN+U (U = 2.4 eV on Ni)", "starting_structure": "a guess, made by putting other elements into another crystal's structure, with its cell estimated from like compounds, by learned potentials and a fit to DFT's volumes"}, "values": {"refractive_index_at_long_wavelengths": 1.83, "electronic_permittivity": 3.34, "refractive_index_at_589_nm": 1.86, "refractive_index_at_589_nm_by_polarisation": {"across c": 1.86, "along c": 1.84}, "birefringence_at_long_wavelengths": 0.023, "birefringence_at_589_nm": 0.026, "abbe_number": 44, "onset_of_direct_absorption_at_1_per_μm_eV": 5.42, "onset_above_band_gap_eV": 0.64, "onset_of_direct_absorption_at_10_per_μm_eV": 5.65, "direct_absorption_at_589_nm_per_μm": 0, "efficiency_of_an_ideal_solar_cell_0.5_μm_thick_by_direct_absorption_percent": 0.0}, "ground_state": {"method": "r²SCAN+U", "program": "dft", "energy_above_hull_meV_per_atom": 0, "magnetic_order": "antiferromagnetic"}, "notes_on_the_results": {"notes": ["Every transition is moved up by 1.08 eV, which makes the least direct gap 4.78 eV, as in HSE06. That is also its band gap.", "The transition across r²SCAN+U's least direct gap is forbidden or nearly so: its Kane energy 2|p|²/m is under 0.01 eV. The first transition at that point whose mean Kane energy is 1 eV or more lies 1.14 eV higher.", "Direct absorption that is under 1 per μm, but can still matter in a thick piece, begins at the least direct gap of 4.78 eV.", "Some polarisation reaches 1 per μm at 5.39 eV, and at 5.56 eV all of them do, a spread of 0.18 eV. By axis, it is first reached at 5.41 eV across c and 5.55 eV along c.", "Up to 12 eV, the mean ε₂, smoothed by 0.1 eV, has peaks of 2.6 at 7.1 eV, 2.3 at 7.7 eV and 3.1 at 10.5 eV.", "The order of its spins splits polarisations that the given structure makes alike, so the spread of the onsets is unsure, and the birefringence may owe something to that order."]}, "run_times": {"this_property": ["HSE06 single point with band energies (26 atoms, 12 k-points, bands at 2 k-points, spin-polarised): 53 s on 32 vCPUs (Intel Xeon).", "r²SCAN+U single point with independent-particle optics, 2 runs (26 atoms, 128 k-points, spin-polarised): 79 s (1 k-point for the optics, 75 empty bands) and 1.8 h (106 empty bands, k·p interpolation between the k-points) on 16 vCPUs.", "Together these used 30 vCPU-hours."]}}